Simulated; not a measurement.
{"formula": "Cu2GaAlSe2S2", "space_group": "C2", "property": "point defect", "of": {"defect": "Mg on Ga's site"}, "method": {"name": "HSE06 supercell at one k-point, with the atoms held where r²SCAN left them after a search in PBEsol, and corrected for its size", "program": "VASP 6.6.1, with our DFT code for the band gap and the permittivities, and pydefect 0.10.1 for the correction"}, "notes": ["Charges from +1 to −1 were calculated, in a supercell of 48 atoms whose images lie 10.2 Å apart. There, at one mean-value k-point, away from Γ, VASP relaxed seven defect structures with PBEsol, and then, with r²SCAN, the best at each charge that the defect held. A relaxation stops, often at its first step in the second functional, once it is predicted to gain under 4 meV more in the first or 8 meV in the second, and that gain is counted. One that runs out of steps may have up to 50 meV left. The size correction (after Kumagai and Oba) uses a static permittivity of 9.2 to 9.9 by axis.", "Only the nearest neighbours are listed, so longer bonds may be left out.", "A shallow level's depth isn't the hybrid's own, since the model takes its mass and permittivity from the study in r²SCAN.", "The remaining notes are on the crystal's structure and ground state.", "r²SCAN puts Cu's and Ag's filled d levels too high, so such a compound's gap is typically 0.6 to 1.1 eV too narrow, and can close."], "caution": "Some of these results are doubtful; see the notes after them.", "structure": {"cell": {"a": 7.705, "b": 10.788, "c": 5.462, "beta": 135.1}, "sites": [["Cu", "2a", 0, 0, 0], ["Cu", "2b", 0, 0.2795, 0.5], ["Ga", "2a", 0, 0.5131, 0], ["Al", "2b", 0, 0.7711, 0.5], ["Se", "4c", 0.2442, 0.1417, 0.9971], ["S", "4c", 0.249, 0.8897, 0.5072]], "relaxed_in": "r²SCAN", "starting_structure": "a calculated one from the Materials Project"}, "values": {"host_band_gap_eV": 2.17, "stable_charges": [0, -1], "transition_levels": [{"charges": "0/-1", "above_valence_band_eV": 0.1, "below_conduction_band_eV": 2.07, "kind": "shallow acceptor"}]}, "ground_state": {"method": "r²SCAN", "program": "our DFT code", "energy_above_hull_meV_per_atom": 30, "magnetic_order": "none"}, "notes_on_the_results": {"notes": ["VASP then ran HSE06 on two of the defect's structures and on the perfect cell, with the atoms held. Those are the states that were stable in r²SCAN or might become so, and the hybrid hasn't tested any other charge. The valence-band top is the perfect cell's highest level, moved by r²SCAN's step from its k-point to the true top, and the gap of 2.2 eV is HSE06's by our DFT code.", "As the Fermi level rises through the gap, the defect's charge goes from 0 to −1. (0/−1) is shallow: no deeper state of its hole was found, and a hydrogen-like model with a calculated band mass of 0.65 free-electron masses binds it by roughly 0.098 eV. No positive state was found to be stable in the gap.", "Counting from the valence-band top, the study from r²SCAN's energies, in the same gap, has (0/−1) shallow, about 0.098 eV from the valence-band top by a hydrogen-like model.", "At a charge of −1, it has 2 S at 2.40 Å and 2 Se at 2.50 Å, where Ga had 2 S at 2.32 Å and 2 Se at 2.40 Å.", "In HSE06 some of the charge is in a band at a charge of 0, so that state is left out.", "These further numbers aren't settled. A state at a charge of 0 isn't counted, since some of the charge is in a band. If it is counted, then by HSE06's own states, at 0 and −1, (0/−1) lies 0.23 eV above the valence-band top. The energy of so spread a hole depends on the cell. At its one k-point, the perfect crystal's highest filled level lies 0.14 eV below the valence-band top, and the hole gains up to 0.14 eV by exchange with itself."], "on_the_method": {"known_error": "Only two deep acceptors' levels were checked, which were 0.06 and 0.13 eV deeper than measured."}}, "run_times": {"this_property": ["Our DFT code, r²SCAN single point (8 atoms, 75 k-points): 11 s on 4 vCPUs (Intel Xeon 6975P-C).", "Our DFT code, HSE06 single point with band energies (8 atoms, 112 k-points, bands at 3 k-points): 2.0 min on 16 vCPUs (AMD EPYC).", "Our DFT code, r²SCAN single point with band energies (8 atoms, 128 k-points, bands at 4 k-points): 14 s on 4 vCPUs (AMD EPYC).", "Our DFT code, r²SCAN DFPT Γ-point phonons, permittivity and Born charges with their ground state (8 atoms, 128 k-points, further k-points of its own for the field's response): 93 s on 16 vCPUs (AMD EPYC).", "pydefect, finite-size charge corrections, 7 runs: 2 to 3 s each on 4 vCPUs, summing to 15 s.", "Its runs, timed or not, include those on the perfect crystal, and the semilocal search for the defect's structures."]}}